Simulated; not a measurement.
{"series": "Ir(cod)(Cp)* + H* → Ir(cod)* + CpH* (cod is 1,5-cyclooctadiene, C8H12) (CpH is cyclopentadiene, C5H6) (Cp is cyclopentadienyl, C5H5), on the clean faces of conductors", "what_changes": "the face", "about": "These values are gathered from the members' own records, and the series may have further members that aren't given here. A pair of members is compared in the methods that have both. The methods disagree on it if two put it in opposite orders, each by more than any stated margin, and it's otherwise too close to tell if one is within that margin. Signs are counted likewise. A percentage is null where the mean size is within the margin. Agreement between methods doesn't show that they're right.", "quantities": [{"quantity": "the reaction's energy, in eV", "methods_and_checks": ["Plane-wave PAW DFT. rev-vdW-DF2 made the structures and vibrations, from starts that learned potentials proposed, and r²SCAN+rVV10, optB88-vdW and RPBE are single points on those structures. optB88-vdW is close kin to rev-vdW-DF2, so their agreement shows little, and RPBE has no dispersion, so it binds large fragments too weakly. A star marks what is adsorbed. Each fragment is alone in its cell on a clean face, where a film that grows is crowded and rough. Energies are electronic, with no zero-point energy unless they say so. Against 9 binding energies of H, O and small molecules on Ru, Rh and Ir, derived from measurements, the mean absolute error was 0.33 eV (29% of the mean size) in rev-vdW-DF2, 0.49 (43%) in r²SCAN+rVV10, 0.33 (29%) in optB88-vdW and 0.29 (25%) in RPBE. In rev-vdW-DF2, all of them were too strong. RPBE's error is mostly that of NH₃ and two alkanes, which it binds too weakly or not at all. In rev-vdW-DF2, 7 differences between them of over 0.2 eV (0.61 on average) were 25% off, and 100% had the right sign. So rev-vdW-DF2 missed our pass mark (0.2 eV and 25%, with differences under 50% off and 85% right in sign). Trends between faces are barely tested. No measured case had a halogen, a precursor or a large ligand, or was on Mo or a compound. In all 26 whole reactions that were checked against tabulated enthalpies (of metal halides, carbonyls and RuO₄), all four methods put the way from the gaseous precursor to the film too far uphill, by a mean 1.6 to 1.9 eV a molecule (47% to 57% of the mean size). Their spread doesn't show this error, and how it's shared among the steps is unknown."], "members": [{"member": "Ir(100)", "note": "Ir(cod)(Cp)* is taken as it lands from the gas, with no full bond from its Ir to the slab. A form with one may be much lower, and may be the one in which it lands on another face.", "rev-vdW-DF2": -3.24, "r²SCAN+rVV10": -3.35, "optB88-vdW": -3.31, "RPBE": -2.68}, {"member": "Ir(111)", "note": "Ir(cod)(Cp)* is taken as it lands from the gas, with no full bond from its Ir to the slab. A form with one may be much lower, and may be the one in which it lands on another face.", "rev-vdW-DF2": -2.54, "r²SCAN+rVV10": -2.71, "optB88-vdW": -2.5, "RPBE": -1.95}, {"member": "Ir(211)", "note": "Ir(cod)(Cp)* has a ring that lies on the slab, and holds its Ir by only one carbon, so it's well on the way to splitting.", "rev-vdW-DF2": -1.35, "r²SCAN+rVV10": -1.33, "optB88-vdW": -1.5, "RPBE": -2.28}], "agreement": {"margin": 0.05, "all methods but RPBE": {"on_each_member's_sign": {"agree": 3, "disagree": 0}, "on_each_pair's_order": {"agree": 3, "disagree": 0}}, "all methods": {"on_each_member's_sign": {"agree": 3, "disagree": 0}, "on_each_pair's_order": {"agree": 2, "disagree": 1}}, "r²SCAN+rVV10 against rev-vdW-DF2": {"on_each_member's_sign": {"agree": 3, "disagree": 0}, "on_each_pair's_order": {"agree": 3, "disagree": 0}, "mean_difference": -0.0867, "mean_absolute_difference_as_percent_of_the_mean_size": 4.2, "mean_absolute_difference_in_changes_between_members_as_percent_of_their_mean_size": 10.1}, "optB88-vdW against rev-vdW-DF2": {"on_each_member's_sign": {"agree": 3, "disagree": 0}, "on_each_pair's_order": {"agree": 3, "disagree": 0}, "mean_difference": -0.06, "mean_absolute_difference_as_percent_of_the_mean_size": 3.6, "mean_absolute_difference_in_changes_between_members_as_percent_of_their_mean_size": 10.1}, "RPBE against rev-vdW-DF2": {"on_each_member's_sign": {"agree": 3, "disagree": 0}, "on_each_pair's_order": {"agree": 2, "disagree": 1}, "mean_difference": 0.0733, "mean_absolute_difference_as_percent_of_the_mean_size": 29.2, "mean_absolute_difference_in_changes_between_members_as_percent_of_their_mean_size": 80.4}}}, {"quantity": "the barrier, as the rise from the reactants to the highest of them, the top and the products, in eV", "methods_and_checks": ["Plane-wave PAW DFT. rev-vdW-DF2 made the structures and vibrations, from starts that learned potentials proposed, and r²SCAN+rVV10, optB88-vdW and RPBE are single points on those structures. optB88-vdW is close kin to rev-vdW-DF2, so their agreement shows little, and RPBE has no dispersion, so it binds large fragments too weakly. A star marks what is adsorbed. Each fragment is alone in its cell on a clean face, where a film that grows is crowded and rough. Energies are electronic, with no zero-point energy unless they say so. Against 15 barriers of small molecules on Ru, Rh, Ir and NiAl, derived from measurements (three are those of functionals that match molecular beams, one of them RPBE), the mean absolute error was 0.41 eV (46% of the mean size) in rev-vdW-DF2, 0.50 (55%) in r²SCAN+rVV10, 0.35 (39%) in optB88-vdW and 0.16 (18%) in RPBE. On average rev-vdW-DF2 put the 7 from the gas 0.56 eV (77%) too low, the 5 splittings on the surface 0.29 eV (31%) too low and the 3 recombinations 0.28 eV (22%) too high. In rev-vdW-DF2, 29 differences between them of over 0.2 eV (0.87 on average) were 58% off, and 86% had the right sign. So rev-vdW-DF2 missed our pass mark (0.2 eV and 25%, with differences under 50% off and 85% right in sign). RPBE met it. Trends between faces are barely tested. No measured case had a halogen, a precursor or a large ligand, or was on Mo or a silicide. In all 26 whole reactions that were checked against tabulated enthalpies (of metal halides, carbonyls and RuO₄), all four methods put the way from the gaseous precursor to the film too far uphill, by a mean 1.6 to 1.9 eV a molecule (47% to 57% of the mean size). Their spread doesn't show this error, and how it's shared among the steps is unknown."], "members": [{"member": "Ir(100)", "note": "On the lowest proposed path DFT couldn't converge this step's saddle, so the barrier is only an estimate, which may be too high or too low. Ir(cod)(Cp)* is taken as it lands from the gas, with no full bond from its Ir to the slab. A form with one may be much lower, and may be the one in which it lands on another face. ", "r²SCAN+rVV10": 0.42, "RPBE": 0.36}, {"member": "Ir(111)", "note": "On the lowest proposed path DFT couldn't converge this step's saddle, so the barrier is only an estimate, which may be too high or too low. Ir(cod)(Cp)* is taken as it lands from the gas, with no full bond from its Ir to the slab. A form with one may be much lower, and may be the one in which it lands on another face. ", "r²SCAN+rVV10": 1.31, "optB88-vdW": 1.26, "RPBE": 1.26}, {"member": "Ir(211)", "note": "Ir(cod)(Cp)* has a ring that lies on the slab, and holds its Ir by only one carbon, so it's well on the way to splitting. ", "rev-vdW-DF2": 1.32, "r²SCAN+rVV10": 1.43, "optB88-vdW": 1.11, "RPBE": 1.0}]}]}